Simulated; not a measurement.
{"series": "A molecule breaks one of a surface atom's bonds (the proton's relay: none; the surface: α-cristobalite SiO₂(101) with 2.4 OSiMe₃ and 2.4 OH per nm²; the site: 1; the bond: to *O (a back bond); the atom's end groups: (CH₃)₃; the atom's bonds to the solid: 1)", "what_changes": "the etchant", "about": "These values are gathered from the members' own records, and the series may have further members that aren't given here. A pair of members is compared in the methods that have both. The methods disagree on it if two put it in opposite orders, each by more than any stated margin, and it's otherwise too close to tell if one is within that margin. Signs are counted likewise. A percentage is null where the mean size is within the margin. Agreement between methods doesn't show that they're right.", "quantities": [{"quantity": "the barrier from the lowest earlier minimum on the surface to the saddle, in eV", "methods_and_checks": ["Plane-wave PAW DFT on slabs in the DFT code, with no zero-point terms. A learned potential proposed the structures, r²SCAN+rVV10 converged them, and any other method is a single point on those. Where 17 saddles from the same search were set against experiments, mostly for small molecules on silicon and metals, r²SCAN+rVV10's energy from the gas was off by 0.38 eV on average (70% of their mean size), and too low in 16. Against seven measured activation energies of eliminations from silanes, halodisilanes and germanes in the gas, r²SCAN+rVV10 with zero-point terms was off by 0.18 eV on average (8%), and missed our mark on the changes between like reactions (0.28 eV off, or about 100% of their mean size). On those molecules ωB97M-V (7%) and CCSD(T) (5%) met our marks. The highest step of one atom's removal didn't predict the measured activation energies of eight whole etches of Si and SiO₂, and missed our mark. Three of those, all by halogens or their atoms, had a stage for which no path to a stable product was found, and the other five were off by 0.8 eV on average (about 80%). RPBE has no dispersion term, so can put a state that dispersion binds, as it does a large adsorbed molecule, far too high. The methods' agreement is therefore also counted without it. A value “on a cluster” is a hybrid's on the slab, corrected to the named method on a cluster that is cut from it, and so isn't independent of that hybrid's."], "members": [{"member": "HCl", "note": "Its own record lists a doubt.", "r²SCAN+rVV10": 1.74, "CCSD(T) on a cluster": 1.89, "HSE06-D3(BJ)": 1.77, "rev-vdW-DF2": 1.69, "RPBE": 1.84, "ωB97M-V": 1.78}, {"member": "HF", "note": "Its own record lists a doubt.", "r²SCAN+rVV10": 1.32, "CCSD(T) on a cluster": 1.4, "HSE06-D3(BJ)": 1.41, "rev-vdW-DF2": 1.27, "RPBE": 1.22, "ωB97M-V": 1.3}, {"member": "H₂O", "note": "Its own record lists a doubt.", "r²SCAN+rVV10": 1.8, "CCSD(T) on a cluster": 1.91, "HSE06-D3(BJ)": 1.86, "rev-vdW-DF2": 1.71, "RPBE": 1.75, "ωB97M-V": 1.8}], "agreement": {"margin": 0.03, "all methods but CCSD(T) on a cluster and RPBE": {"on_each_member's_sign": {"agree": 3, "disagree": 0}, "on_each_pair's_order": {"agree": 2, "disagree": 0, "too_close_to_tell": 1}}, "all methods": {"on_each_member's_sign": {"agree": 3, "disagree": 0}, "on_each_pair's_order": {"agree": 2, "disagree": 1}}, "HSE06-D3(BJ) against r²SCAN+rVV10": {"on_each_member's_sign": {"agree": 3, "disagree": 0}, "on_each_pair's_order": {"agree": 3, "disagree": 0}, "mean_difference": 0.06, "mean_absolute_difference_as_percent_of_the_mean_size": 3.7, "mean_absolute_difference_in_changes_between_members_as_percent_of_their_mean_size": 12.5}, "rev-vdW-DF2 against r²SCAN+rVV10": {"on_each_member's_sign": {"agree": 3, "disagree": 0}, "on_each_pair's_order": {"agree": 2, "disagree": 0, "too_close_to_tell": 1}, "mean_difference": -0.0633, "mean_absolute_difference_as_percent_of_the_mean_size": 3.9, "mean_absolute_difference_in_changes_between_members_as_percent_of_their_mean_size": 8.3}, "ωB97M-V against r²SCAN+rVV10": {"on_each_member's_sign": {"agree": 3, "disagree": 0}, "on_each_pair's_order": {"agree": 2, "disagree": 0, "too_close_to_tell": 1}, "mean_difference": 0.00667, "mean_absolute_difference_as_percent_of_the_mean_size": 1.2, "mean_absolute_difference_in_changes_between_members_as_percent_of_their_mean_size": 12.5}, "CCSD(T) on a cluster against r²SCAN+rVV10": {"on_each_member's_sign": {"agree": 3, "disagree": 0}, "on_each_pair's_order": {"agree": 2, "disagree": 0, "too_close_to_tell": 1}, "mean_difference": 0.113, "mean_absolute_difference_as_percent_of_the_mean_size": 7.0, "mean_absolute_difference_in_changes_between_members_as_percent_of_their_mean_size": 14.6}, "RPBE against r²SCAN+rVV10": {"on_each_member's_sign": {"agree": 3, "disagree": 0}, "on_each_pair's_order": {"agree": 2, "disagree": 1}, "mean_difference": -0.0167, "mean_absolute_difference_as_percent_of_the_mean_size": 5.1, "mean_absolute_difference_in_changes_between_members_as_percent_of_their_mean_size": 41.7}}}, {"quantity": "the largest rise on the whole way from the reactants to the products, any desorption included, in eV", "methods_and_checks": ["Plane-wave PAW DFT on slabs in the DFT code, with no zero-point terms. A learned potential proposed the structures, r²SCAN+rVV10 converged them, and any other method is a single point on those. Where 17 saddles from the same search were set against experiments, mostly for small molecules on silicon and metals, r²SCAN+rVV10's energy from the gas was off by 0.38 eV on average (70% of their mean size), and too low in 16. Against seven measured activation energies of eliminations from silanes, halodisilanes and germanes in the gas, r²SCAN+rVV10 with zero-point terms was off by 0.18 eV on average (8%), and missed our mark on the changes between like reactions (0.28 eV off, or about 100% of their mean size). On those molecules ωB97M-V (7%) and CCSD(T) (5%) met our marks. The highest step of one atom's removal didn't predict the measured activation energies of eight whole etches of Si and SiO₂, and missed our mark. Three of those, all by halogens or their atoms, had a stage for which no path to a stable product was found, and the other five were off by 0.8 eV on average (about 80%). RPBE has no dispersion term, so can put a state that dispersion binds, as it does a large adsorbed molecule, far too high. The methods' agreement is therefore also counted without it. A value “on a cluster” is a hybrid's on the slab, corrected to the named method on a cluster that is cut from it, and so isn't independent of that hybrid's."], "members": [{"member": "HCl", "note": "Its own record lists a doubt.", "r²SCAN+rVV10": 1.74, "CCSD(T) on a cluster": 1.89, "HSE06-D3(BJ)": 1.77, "rev-vdW-DF2": 1.69, "RPBE": 1.84, "ωB97M-V": 1.78}, {"member": "HF", "note": "Its own record lists a doubt.", "r²SCAN+rVV10": 1.32, "CCSD(T) on a cluster": 1.4, "HSE06-D3(BJ)": 1.41, "rev-vdW-DF2": 1.27, "RPBE": 1.22, "ωB97M-V": 1.3}, {"member": "H₂O", "note": "Its own record lists a doubt.", "r²SCAN+rVV10": 1.8, "CCSD(T) on a cluster": 1.91, "HSE06-D3(BJ)": 1.86, "rev-vdW-DF2": 1.71, "RPBE": 1.75, "ωB97M-V": 1.8}], "agreement": {"margin": 0.03, "all methods but CCSD(T) on a cluster and RPBE": {"on_each_member's_sign": {"agree": 3, "disagree": 0}, "on_each_pair's_order": {"agree": 2, "disagree": 0, "too_close_to_tell": 1}}, "all methods": {"on_each_member's_sign": {"agree": 3, "disagree": 0}, "on_each_pair's_order": {"agree": 2, "disagree": 1}}, "HSE06-D3(BJ) against r²SCAN+rVV10": {"on_each_member's_sign": {"agree": 3, "disagree": 0}, "on_each_pair's_order": {"agree": 3, "disagree": 0}, "mean_difference": 0.06, "mean_absolute_difference_as_percent_of_the_mean_size": 3.7, "mean_absolute_difference_in_changes_between_members_as_percent_of_their_mean_size": 12.5}, "rev-vdW-DF2 against r²SCAN+rVV10": {"on_each_member's_sign": {"agree": 3, "disagree": 0}, "on_each_pair's_order": {"agree": 2, "disagree": 0, "too_close_to_tell": 1}, "mean_difference": -0.0633, "mean_absolute_difference_as_percent_of_the_mean_size": 3.9, "mean_absolute_difference_in_changes_between_members_as_percent_of_their_mean_size": 8.3}, "ωB97M-V against r²SCAN+rVV10": {"on_each_member's_sign": {"agree": 3, "disagree": 0}, "on_each_pair's_order": {"agree": 2, "disagree": 0, "too_close_to_tell": 1}, "mean_difference": 0.00667, "mean_absolute_difference_as_percent_of_the_mean_size": 1.2, "mean_absolute_difference_in_changes_between_members_as_percent_of_their_mean_size": 12.5}, "CCSD(T) on a cluster against r²SCAN+rVV10": {"on_each_member's_sign": {"agree": 3, "disagree": 0}, "on_each_pair's_order": {"agree": 2, "disagree": 0, "too_close_to_tell": 1}, "mean_difference": 0.113, "mean_absolute_difference_as_percent_of_the_mean_size": 7.0, "mean_absolute_difference_in_changes_between_members_as_percent_of_their_mean_size": 14.6}, "RPBE against r²SCAN+rVV10": {"on_each_member's_sign": {"agree": 3, "disagree": 0}, "on_each_pair's_order": {"agree": 2, "disagree": 1}, "mean_difference": -0.0167, "mean_absolute_difference_as_percent_of_the_mean_size": 5.1, "mean_absolute_difference_in_changes_between_members_as_percent_of_their_mean_size": 41.7}}}, {"quantity": "the saddle's energy from the gas, in eV", "methods_and_checks": ["Plane-wave PAW DFT on slabs in the DFT code, with no zero-point terms. A learned potential proposed the structures, r²SCAN+rVV10 converged them, and any other method is a single point on those. Where 17 saddles from the same search were set against experiments, mostly for small molecules on silicon and metals, r²SCAN+rVV10's energy from the gas was off by 0.38 eV on average (70% of their mean size), and too low in 16. Against seven measured activation energies of eliminations from silanes, halodisilanes and germanes in the gas, r²SCAN+rVV10 with zero-point terms was off by 0.18 eV on average (8%), and missed our mark on the changes between like reactions (0.28 eV off, or about 100% of their mean size). On those molecules ωB97M-V (7%) and CCSD(T) (5%) met our marks. The highest step of one atom's removal didn't predict the measured activation energies of eight whole etches of Si and SiO₂, and missed our mark. Three of those, all by halogens or their atoms, had a stage for which no path to a stable product was found, and the other five were off by 0.8 eV on average (about 80%). RPBE has no dispersion term, so can put a state that dispersion binds, as it does a large adsorbed molecule, far too high. The methods' agreement is therefore also counted without it. A value “on a cluster” is a hybrid's on the slab, corrected to the named method on a cluster that is cut from it, and so isn't independent of that hybrid's."], "members": [{"member": "HCl", "note": "Its own record lists a doubt.", "r²SCAN+rVV10": 1.26, "CCSD(T) on a cluster": 1.45, "HSE06-D3(BJ)": 1.28, "rev-vdW-DF2": 1.25, "RPBE": 1.86, "ωB97M-V": 1.33}, {"member": "HF", "note": "Its own record lists a doubt.", "r²SCAN+rVV10": 0.7, "CCSD(T) on a cluster": 0.91, "HSE06-D3(BJ)": 0.88, "rev-vdW-DF2": 0.73, "RPBE": 1.23, "ωB97M-V": 0.77}, {"member": "H₂O", "note": "Its own record lists a doubt.", "r²SCAN+rVV10": 0.99, "CCSD(T) on a cluster": 1.16, "HSE06-D3(BJ)": 1.11, "rev-vdW-DF2": 0.94, "RPBE": 1.39, "ωB97M-V": 1.06}], "agreement": {"margin": 0.03, "all methods but CCSD(T) on a cluster and RPBE": {"on_each_member's_sign": {"agree": 3, "disagree": 0}, "on_each_pair's_order": {"agree": 3, "disagree": 0}}, "all methods": {"on_each_member's_sign": {"agree": 3, "disagree": 0}, "on_each_pair's_order": {"agree": 3, "disagree": 0}}, "HSE06-D3(BJ) against r²SCAN+rVV10": {"on_each_member's_sign": {"agree": 3, "disagree": 0}, "on_each_pair's_order": {"agree": 3, "disagree": 0}, "mean_difference": 0.107, "mean_absolute_difference_as_percent_of_the_mean_size": 10.8, "mean_absolute_difference_in_changes_between_members_as_percent_of_their_mean_size": 28.6}, "rev-vdW-DF2 against r²SCAN+rVV10": {"on_each_member's_sign": {"agree": 3, "disagree": 0}, "on_each_pair's_order": {"agree": 3, "disagree": 0}, "mean_difference": -0.01, "mean_absolute_difference_as_percent_of_the_mean_size": 3.1, "mean_absolute_difference_in_changes_between_members_as_percent_of_their_mean_size": 14.3}, "ωB97M-V against r²SCAN+rVV10": {"on_each_member's_sign": {"agree": 3, "disagree": 0}, "on_each_pair's_order": {"agree": 3, "disagree": 0}, "mean_difference": 0.07, "mean_absolute_difference_as_percent_of_the_mean_size": 7.1, "mean_absolute_difference_in_changes_between_members_as_percent_of_their_mean_size": 0.0}, "CCSD(T) on a cluster against r²SCAN+rVV10": {"on_each_member's_sign": {"agree": 3, "disagree": 0}, "on_each_pair's_order": {"agree": 3, "disagree": 0}, "mean_difference": 0.19, "mean_absolute_difference_as_percent_of_the_mean_size": 19.3, "mean_absolute_difference_in_changes_between_members_as_percent_of_their_mean_size": 7.1}, "RPBE against r²SCAN+rVV10": {"on_each_member's_sign": {"agree": 3, "disagree": 0}, "on_each_pair's_order": {"agree": 3, "disagree": 0}, "mean_difference": 0.51, "mean_absolute_difference_as_percent_of_the_mean_size": 51.9, "mean_absolute_difference_in_changes_between_members_as_percent_of_their_mean_size": 35.7}}}, {"quantity": "the adsorption energy, in eV", "methods_and_checks": ["Plane-wave PAW DFT on slabs in the DFT code, with no zero-point terms. A learned potential proposed the structures, r²SCAN+rVV10 converged them, and any other method is a single point on those. Where 17 saddles from the same search were set against experiments, mostly for small molecules on silicon and metals, r²SCAN+rVV10's energy from the gas was off by 0.38 eV on average (70% of their mean size), and too low in 16. Against seven measured activation energies of eliminations from silanes, halodisilanes and germanes in the gas, r²SCAN+rVV10 with zero-point terms was off by 0.18 eV on average (8%), and missed our mark on the changes between like reactions (0.28 eV off, or about 100% of their mean size). On those molecules ωB97M-V (7%) and CCSD(T) (5%) met our marks. The highest step of one atom's removal didn't predict the measured activation energies of eight whole etches of Si and SiO₂, and missed our mark. Three of those, all by halogens or their atoms, had a stage for which no path to a stable product was found, and the other five were off by 0.8 eV on average (about 80%). RPBE has no dispersion term, so can put a state that dispersion binds, as it does a large adsorbed molecule, far too high. The methods' agreement is therefore also counted without it. A value “on a cluster” is a hybrid's on the slab, corrected to the named method on a cluster that is cut from it, and so isn't independent of that hybrid's."], "members": [{"member": "HCl", "note": "Its own record lists a doubt.", "r²SCAN+rVV10": -0.48, "CCSD(T) on a cluster": -0.44, "HSE06-D3(BJ)": -0.49, "rev-vdW-DF2": -0.44, "RPBE": 0.02, "ωB97M-V": -0.44}, {"member": "HF", "note": "Its own record lists a doubt.", "r²SCAN+rVV10": -0.62, "CCSD(T) on a cluster": -0.49, "HSE06-D3(BJ)": -0.52, "rev-vdW-DF2": -0.54, "RPBE": 0.02, "ωB97M-V": -0.53}, {"member": "H₂O", "note": "Its own record lists a doubt.", "r²SCAN+rVV10": -0.81, "CCSD(T) on a cluster": -0.74, "HSE06-D3(BJ)": -0.75, "rev-vdW-DF2": -0.77, "RPBE": -0.36, "ωB97M-V": -0.74}], "agreement": {"margin": 0.03, "all methods but CCSD(T) on a cluster and RPBE": {"on_each_member's_sign": {"agree": 3, "disagree": 0}, "on_each_pair's_order": {"agree": 2, "disagree": 0, "too_close_to_tell": 1}}, "all methods": {"on_each_member's_sign": {"agree": 1, "disagree": 0, "too_close_to_tell": 2}, "on_each_pair's_order": {"agree": 2, "disagree": 0, "too_close_to_tell": 1}}, "HSE06-D3(BJ) against r²SCAN+rVV10": {"on_each_member's_sign": {"agree": 3, "disagree": 0}, "on_each_pair's_order": {"agree": 2, "disagree": 0, "too_close_to_tell": 1}, "mean_difference": 0.05, "mean_absolute_difference_as_percent_of_the_mean_size": 8.9, "mean_absolute_difference_in_changes_between_members_as_percent_of_their_mean_size": 33.3}, "rev-vdW-DF2 against r²SCAN+rVV10": {"on_each_member's_sign": {"agree": 3, "disagree": 0}, "on_each_pair's_order": {"agree": 3, "disagree": 0}, "mean_difference": 0.0533, "mean_absolute_difference_as_percent_of_the_mean_size": 8.4, "mean_absolute_difference_in_changes_between_members_as_percent_of_their_mean_size": 12.1}, "ωB97M-V against r²SCAN+rVV10": {"on_each_member's_sign": {"agree": 3, "disagree": 0}, "on_each_pair's_order": {"agree": 3, "disagree": 0}, "mean_difference": 0.0667, "mean_absolute_difference_as_percent_of_the_mean_size": 10.5, "mean_absolute_difference_in_changes_between_members_as_percent_of_their_mean_size": 15.2}, "CCSD(T) on a cluster against r²SCAN+rVV10": {"on_each_member's_sign": {"agree": 3, "disagree": 0}, "on_each_pair's_order": {"agree": 3, "disagree": 0}, "mean_difference": 0.08, "mean_absolute_difference_as_percent_of_the_mean_size": 12.6, "mean_absolute_difference_in_changes_between_members_as_percent_of_their_mean_size": 27.3}, "RPBE against r²SCAN+rVV10": {"on_each_member's_sign": {"agree": 1, "disagree": 0, "too_close_to_tell": 2}, "on_each_pair's_order": {"agree": 2, "disagree": 0, "too_close_to_tell": 1}, "mean_difference": 0.53, "mean_absolute_difference_as_percent_of_the_mean_size": 83.2, "mean_absolute_difference_in_changes_between_members_as_percent_of_their_mean_size": 57.6}}}, {"quantity": "the reaction energy, in eV", "methods_and_checks": ["Plane-wave PAW DFT on slabs in the DFT code, with no zero-point terms. A learned potential proposed the structures, r²SCAN+rVV10 converged them, and any other method is a single point on those. Where 17 saddles from the same search were set against experiments, mostly for small molecules on silicon and metals, r²SCAN+rVV10's energy from the gas was off by 0.38 eV on average (70% of their mean size), and too low in 16. Against seven measured activation energies of eliminations from silanes, halodisilanes and germanes in the gas, r²SCAN+rVV10 with zero-point terms was off by 0.18 eV on average (8%), and missed our mark on the changes between like reactions (0.28 eV off, or about 100% of their mean size). On those molecules ωB97M-V (7%) and CCSD(T) (5%) met our marks. The highest step of one atom's removal didn't predict the measured activation energies of eight whole etches of Si and SiO₂, and missed our mark. Three of those, all by halogens or their atoms, had a stage for which no path to a stable product was found, and the other five were off by 0.8 eV on average (about 80%). RPBE has no dispersion term, so can put a state that dispersion binds, as it does a large adsorbed molecule, far too high. The methods' agreement is therefore also counted without it. A value “on a cluster” is a hybrid's on the slab, corrected to the named method on a cluster that is cut from it, and so isn't independent of that hybrid's."], "members": [{"member": "HCl", "note": "Its own record lists a doubt.", "r²SCAN+rVV10": -0.01, "CCSD(T) on a cluster": 0.16, "HSE06-D3(BJ)": 0.02, "rev-vdW-DF2": -0.13, "RPBE": -1.22, "ωB97M-V": 0.11}, {"member": "HF", "note": "Its own record lists a doubt. It's to the lowest product found. The path's own is -0.34 eV in r²SCAN+rVV10.", "r²SCAN+rVV10": -0.44, "CCSD(T) on a cluster": -0.28, "HSE06-D3(BJ)": -0.32, "rev-vdW-DF2": -0.54, "RPBE": -1.61, "ωB97M-V": -0.32}, {"member": "H₂O", "note": "Its own record lists a doubt.", "r²SCAN+rVV10": 0.13, "CCSD(T) on a cluster": 0.26, "HSE06-D3(BJ)": 0.22, "rev-vdW-DF2": 0.0, "RPBE": -1.03, "ωB97M-V": 0.23}], "agreement": {"margin": 0.03, "all methods but CCSD(T) on a cluster and RPBE": {"on_each_member's_sign": {"agree": 1, "disagree": 1, "too_close_to_tell": 1}, "on_each_pair's_order": {"agree": 3, "disagree": 0}}, "all methods": {"on_each_member's_sign": {"agree": 1, "disagree": 2}, "on_each_pair's_order": {"agree": 3, "disagree": 0}}, "HSE06-D3(BJ) against r²SCAN+rVV10": {"on_each_member's_sign": {"agree": 2, "disagree": 0, "too_close_to_tell": 1}, "on_each_pair's_order": {"agree": 3, "disagree": 0}, "mean_difference": 0.08, "mean_absolute_difference_as_percent_of_the_mean_size": 41.4, "mean_absolute_difference_in_changes_between_members_as_percent_of_their_mean_size": 15.8}, "rev-vdW-DF2 against r²SCAN+rVV10": {"on_each_member's_sign": {"agree": 1, "disagree": 0, "too_close_to_tell": 2}, "on_each_pair's_order": {"agree": 3, "disagree": 0}, "mean_difference": -0.117, "mean_absolute_difference_as_percent_of_the_mean_size": 60.3, "mean_absolute_difference_in_changes_between_members_as_percent_of_their_mean_size": 5.3}, "ωB97M-V against r²SCAN+rVV10": {"on_each_member's_sign": {"agree": 2, "disagree": 0, "too_close_to_tell": 1}, "on_each_pair's_order": {"agree": 3, "disagree": 0}, "mean_difference": 0.113, "mean_absolute_difference_as_percent_of_the_mean_size": 58.6, "mean_absolute_difference_in_changes_between_members_as_percent_of_their_mean_size": 3.5}, "CCSD(T) on a cluster against r²SCAN+rVV10": {"on_each_member's_sign": {"agree": 2, "disagree": 0, "too_close_to_tell": 1}, "on_each_pair's_order": {"agree": 3, "disagree": 0}, "mean_difference": 0.153, "mean_absolute_difference_as_percent_of_the_mean_size": 79.3, "mean_absolute_difference_in_changes_between_members_as_percent_of_their_mean_size": 7.0}, "RPBE against r²SCAN+rVV10": {"on_each_member's_sign": {"agree": 1, "disagree": 1, "too_close_to_tell": 1}, "on_each_pair's_order": {"agree": 3, "disagree": 0}, "mean_difference": -1.18, "mean_absolute_difference_as_percent_of_the_mean_size": 610.3, "mean_absolute_difference_in_changes_between_members_as_percent_of_their_mean_size": 8.8}}}]}